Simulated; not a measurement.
{"formula": "C7H6AgF3N2O2", "space_group": "P-1", "property": "electric field gradients and quadrupole couplings", "method": {"name": "r²SCAN+rVV10", "program": "dft", "known_error": "In our tests on 74 crystals, 83 quadrupole couplings of various elements lay typically 10% from the measured ones, and within 25% four times in five, though small ones can be far off."}, "notes": ["The gradients are for atoms at rest. Vzz is the tensor's principal value of largest size. A coupling is the size of eQVzz/h, for the isotope's tabulated quadrupole moment Q (Stone, IAEA, INDC(NDS)-0833, 2021). A site's number counts its element's sites in the structure's order.", "Our tests had no ²H, and no ¹⁴N in a molecule. Where water or a CH₃, NH₃ or NH₄ group turns, a measured coupling is an average, and can be far smaller.", "The remaining notes are on the crystal's structure and ground state.", "r²SCAN+rVV10 puts Cu's and Ag's filled d levels too high, so such a compound's gap is typically 0.6 to 1.1 eV too narrow, and can close."], "caution": "Some of these results are doubtful; see the notes after them.", "values": {"sites": {"Ag": {"Vzz_1e21_V_per_m2": -11.7, "asymmetry": 0.75}, "C1": {"Vzz_1e21_V_per_m2": -2.24, "asymmetry": 0.96}, "C2": {"Vzz_1e21_V_per_m2": 2.16, "asymmetry": 0.33}, "C3": {"Vzz_1e21_V_per_m2": 3.96, "asymmetry": 0.01}, "C4": {"Vzz_1e21_V_per_m2": 2.44, "asymmetry": 0.09}, "C5": {"Vzz_1e21_V_per_m2": 3.0, "asymmetry": 0.87}, "C6": {"Vzz_1e21_V_per_m2": 3.05, "asymmetry": 0.14}, "C7": {"Vzz_1e21_V_per_m2": -4.47, "asymmetry": 0.02}, "O1": {"Vzz_1e21_V_per_m2": -12.9, "asymmetry": 0.39, "isotope": "17O", "quadrupole_coupling_size_MHz": 7.98, "highest_NQR_line_MHz": 2.33}, "O2": {"Vzz_1e21_V_per_m2": -11.6, "asymmetry": 0.63, "isotope": "17O", "quadrupole_coupling_size_MHz": 7.21, "highest_NQR_line_MHz": 2.03}, "N1": {"Vzz_1e21_V_per_m2": -5.31, "asymmetry": 0.63, "Vzz_axis": "at 68° to the line to its nearest atom, an H", "isotope": "14N", "quadrupole_coupling_size_MHz": 2.63, "highest_NQR_line_MHz": 2.38}, "N2": {"Vzz_1e21_V_per_m2": -5.98, "asymmetry": 0.12, "Vzz_axis": "at 58° to its shortest bond (to C)", "isotope": "14N", "quadrupole_coupling_size_MHz": 2.96, "highest_NQR_line_MHz": 2.31}, "H1": {"Vzz_1e21_V_per_m2": 2.8, "asymmetry": 0.14, "isotope": "2H", "quadrupole_coupling_size_MHz": 0.194, "highest_NQR_line_MHz": 0.152}, "H2": {"Vzz_1e21_V_per_m2": 2.82, "asymmetry": 0.03, "isotope": "2H", "quadrupole_coupling_size_MHz": 0.195, "highest_NQR_line_MHz": 0.147}, "H3": {"Vzz_1e21_V_per_m2": 2.88, "asymmetry": 0.07, "isotope": "2H", "quadrupole_coupling_size_MHz": 0.199, "highest_NQR_line_MHz": 0.153}, "H4": {"Vzz_1e21_V_per_m2": 3.15, "asymmetry": 0.13, "isotope": "2H", "quadrupole_coupling_size_MHz": 0.218, "highest_NQR_line_MHz": 0.171}, "H5": {"Vzz_1e21_V_per_m2": 2.87, "asymmetry": 0.07, "isotope": "2H", "quadrupole_coupling_size_MHz": 0.198, "highest_NQR_line_MHz": 0.152}, "H6": {"Vzz_1e21_V_per_m2": 2.81, "asymmetry": 0.07, "isotope": "2H", "quadrupole_coupling_size_MHz": 0.194, "highest_NQR_line_MHz": 0.149}, "F1": {"Vzz_1e21_V_per_m2": 27.0, "asymmetry": 0.03}, "F2": {"Vzz_1e21_V_per_m2": 27.1, "asymmetry": 0.02}, "F3": {"Vzz_1e21_V_per_m2": 27.0, "asymmetry": 0.06}}}, "structure": {"cell": {"a": 6.564, "b": 7.67, "c": 8.487, "alpha": 92.15, "beta": 91.76, "gamma": 91.57}, "sites": [["Ag", "2i", 0.2138, 0.46, 0.4789], ["C", "2i", 0.0181, 0.7228, 0.2488], ["C", "2i", 0.0382, 0.2001, 0.8915], ["C", "2i", 0.0598, 0.7517, 0.9723], ["C", "2i", 0.2133, 0.6304, -0.0204], ["C", "2i", 0.2585, 0.5592, 0.1234], ["C", "2i", 0.4027, 0.8096, 0.6475], ["C", "2i", 0.4314, 0.0682, 0.2686], ["O", "2i", 0.2347, 0.8756, 0.6223], ["O", "2i", 0.4566, 0.6561, 0.6218], ["N", "2i", 0.0746, 0.2342, 0.609], ["N", "2i", 0.1616, 0.6023, 0.2553], ["H", "2i", 0.0352, 0.7965, 0.478], ["H", "2i", 0.0174, 0.8072, 0.8609], ["H", "2i", 0.1566, 0.1047, 0.8915], ["H", "2i", 0.1663, 0.1296, 0.6197], ["H", "2i", 0.2909, 0.5876, 0.875], ["H", "2i", 0.3729, 0.461, 0.1359], ["F", "2i", 0.2465, 0.0865, 0.3306], ["F", "2i", 0.4125, 0.1066, 0.1154], ["F", "2i", 0.4769, 0.8992, 0.2749]], "relaxed_in": "r²SCAN+rVV10", "starting_structure": "a measured one from the Crystallography Open Database"}, "ground_state": {"method": "r²SCAN+rVV10", "program": "dft", "energy_above_hull_meV_per_atom": 250, "magnetic_order": "none"}, "notes_on_the_results": {"notes": ["By Löwdin's projections, N1's p orbital along the axis of Vzz holds 1.65 electrons, and the two across it 1.29 each on average; N2's p orbital along the axis of Vzz holds 1.56 electrons, and the two across it 1.21 each on average. These counts move charge from anions to cations, so they compare only between sites with like neighbours, and to about 0.03 electron. In our tests such counts followed large changes of a gradient, but not always those of about 10%.", "Where the asymmetry is near 1, Vzz's sign and axis say little.", "The remaining notes are on the crystal's structure and ground state.", "Its volume ends 7% smaller than in the measured structure from which it began. The calculation leaves out thermal and zero-point expansion."]}, "run_times": {"this_property": ["r²SCAN+rVV10 single point with electric field gradients (42 atoms, 96 k-points): 24 s on 16 vCPUs (AMD EPYC).", "r²SCAN+rVV10 single point (42 atoms, 96 k-points): 32 s on 16 vCPUs (AMD EPYC).", "Together these used 15 vCPU-minutes."]}}